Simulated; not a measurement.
{"formula": "Y2HgI6", "space_group": "P-31m", "property": "orbital make-up of the electronic states", "method": {"name": "r²SCAN+rVV10, with Löwdin's projections of the states", "program": "our DFT code", "known_error": "In our tests on 61 crystals, our DFT code and VASP agreed within 0.05 eV on a centre and 1 point on a share nine times in ten, but another choice of orbitals often changes a share by 10 to 60% of itself, and typically moves a centre by 0.1 eV, or by 0.3 for an early metal's d and 0.7 for a metal's p."}, "notes": ["Our DFT code projects the states on free atoms' orbitals, made orthogonal by Löwdin's method, and our own script averages over energy, so counts and shares are approximate.", "A shell's centre is the mean energy of the middle 80% of its filled states, over all its element's atoms, and its marks are the means around their 10% and 90% points. Its count includes its share of the bonds, so a formally empty shell has one too.", "Energies are from the valence-band top, and states are counted down to −17 eV. A shell may have gaps between its marks, so its centre is a mean and needn't be a level. Weight in a distant band can pull a mark far out, and the centre too.", "The shares of the highest filled and the lowest empty state are means over any states that are degenerate with them. Those within 0.3 eV can differ, since a flatter band nearby can outweigh that state.", "The d shell of Y is wide enough to take in part of the neighbours' states, so its weight in the filled states can be too high.", "These states are calculated without spin–orbit coupling, which would split Hg 5d and I 5p.", "The remaining notes are on the crystal's structure and ground state.", "The gap of a halide in r²SCAN+rVV10 is typically 25 to 35% too narrow, by our tests."], "caution": "Some of these results are doubtful; see the notes after them.", "structure": {"cell": {"a": 7.587, "c": 8.603}, "sites": [["Y", "2c", "1/3", "2/3", 0], ["Hg", "1b", 0, 0, 0.5], ["I", "6k", 0.3539, 0, 0.2059]], "relaxed_in": "r²SCAN+rVV10", "starting_structure": "a calculated one from the Alexandria database"}, "values": {"filled_shells": {"Y 4d": {"electrons_per_atom": 1.8, "centre_eV": null, "lower_mark_eV": null, "upper_mark_eV": -1.8}, "Hg 5d": {"electrons_per_atom": 10.0, "centre_eV": -4.58, "lower_mark_eV": -4.6, "upper_mark_eV": -4.5}, "I 5p": {"electrons_per_atom": 5.3, "centre_eV": -2.39, "lower_mark_eV": -3.5, "upper_mark_eV": -1.4}}, "shares_within_0.3_eV_of_the_valence_band_top_percent": {"I 5p": 33, "Y 4d": 2, "the rest": 65}, "shares_within_0.3_eV_of_the_conduction_band_bottom_percent": {"Y 4d": 82, "I 5p": 11, "the rest": 7}, "shares_of_the_highest_filled_state_percent": {"I 5p": 37, "the rest": 63}, "shares_of_the_lowest_empty_state_percent": {"Y 4d": 79, "I 5p": 12, "the rest": 9}}, "ground_state": {"method": "r²SCAN+rVV10", "program": "our DFT code", "energy_above_hull_meV_per_atom": 86, "magnetic_order": "none"}, "notes_on_the_results": {"notes": ["Part of Y 4d lies far down, among the s bands, which pull its lower mark down to −10.7 eV, and can pull its centre too, which comes out at −3.35 eV, so neither is given as a value.", "The rest of the states lies in shells that aren't named, such as most elements' outer s, or in no orbital, as between the atoms. At the valence-band top it is so large that the named shells are a poor description. Most metals' empty p shells aren't projected on, so their neighbours' counts and shares take in part of that weight.", "The remaining notes are on the crystal's structure and ground state.", "The crystal's strongest bonds, judged by their lengths, formed layers before its relaxation, and now form a three-dimensional network."]}, "run_times": {"this_property": ["Our DFT code, r²SCAN+rVV10 single point with density of states (9 atoms, 48 k-points, 567-point k-mesh for the density of states): 20 s on 16 vCPUs (Intel Xeon)."]}}